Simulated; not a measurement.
{"defect": "interstitial B", "place": "1.5 Å from the electrode's outer plane at interface 1", "stack": "amorphous HfO₂ between Ru(0001) electrodes", "series": ["Interstitial B, in a stack of amorphous HfO₂ between Ru(0001) electrodes, by its depth", "Interstitials at interface 1, in a stack of amorphous HfO₂ between Ru(0001) electrodes, by the element", "Interstitial B at the interface, for amorphous HfO₂ between electrodes, by the electrode"], "model": "The clean cell has 204 atoms and an area of 95 Å², with sides of 9.8 and 9.8 Å. It repeats the electrode and the oxide with no vacuum, so it's a shorted capacitor with two interfaces, whose outer planes of metal are 19.0 Å apart. The electrode is 5 atomic planes of hcp Ru(0001). It has r²SCAN's lattice. The oxide has its exact formula, with no further oxygen for the electrode. So thin a glass lies partly in layers along the electrodes. The learned potential PET-MAD melted the oxide and cooled it over 19 ps to its bulk's density, with springs that kept the electrode whole and the layers from mixing. r²SCAN took the lowest of 2 such stacks, tried 14 local disturbances on it (none of the last round lowered it by over 0.06 eV), and relaxed its atoms and period. It is one model, and a real interface has many structures. A barrier comes from a straight line through the oxide's inner potentials, extended towards the metal, though in a glass they can bend. ", "method": "Plane-wave PAW DFT, with waves that fade out about a cutoff of 510 eV and end at 561, a shifted 2×2×1 k-mesh and 0.2 eV of Gaussian smearing, extrapolated to none. The meta-GGA r²SCAN relaxed all the atoms. The screened hybrid HSE06, the meta-GGA LAK and the GGA PBEsol are single points on its structures. Each functional's last run had a search for lower electronic states, and a free spin unless a note says otherwise. A hybrid gives the oxide the widest gap of these, and is the least suited to the metal. The learned potential PET-MAD tried it in 14 voids of this region, and relaxed 29 more starts around the best. r²SCAN relaxed 5 of the resulting forms. Before r²SCAN's lowest form was chosen, another learned potential relaxed 64 distortions of the best so far, and r²SCAN relaxed 3 of the new forms that it gave. The lattice is the clean stack's. Every formation energy includes r²SCAN's step to a 4×4×1 mesh, which is +0.04 eV. The oxide's band edges are its bulk's in the same functional, lined up by the potential at its inner atoms. A glass's lie in the tails of its bands. The cell is neutral, so any charge on the defect comes from the electrodes, whose Fermi level sets it. Every value is for this cell's 10.5 × 10¹³ defects per cm², with no correction to a lone defect. Inside the oxide that density favours smaller charges, lowers a positive defect's levels and raises a negative one's. No value has vibrations or temperature.", "known_errors": "Against 10 measured barriers for electrons, in stacks with stoichiometric interfaces, HSE06 was 1.34 eV off on average (42% of their size), mostly too low. That failed our check, as it did no better between like cases than predicting no change. Against 8 measured barriers for electrons, in stacks with oxidised interfaces, HSE06 was 0.80 eV off on average (25% of their size), mostly too low. That failed our check, as it did no better between like cases than predicting no change. A defect's shift of the barrier had the measured sign in 9 of 9 cases in HSE06, as a median over sites, though 7 of those medians were under 0.1 eV. No formation energy or size of a shift was checked. Where this model's barriers differ from a real gate's, a defect inside the oxide can take another charge there, and its energy differs by about its charge times that. In r²SCAN, doubling the cell's area (at one k-point) lowered the formation energies of charged defects inside the oxide by 0.07 to 0.21 eV in HfO₂ (four cases, averaging 3.5% of their mean size) and by 0.4 to 0.5 eV in SiO₂ (three, 23%). It moved two in amorphous Al₂O₃ by −0.1 and +0.7 eV, the second of which had rebuilt the small cell's glass, and two at an interface by up to 0.06 eV. A harder search, from other random starts, agreed within 0.02 eV in 22 of 23 sampled cases, and lowered one O vacancy in a glass by 1.4 eV (23%). Both used only PET-MAD. Further starts from another learned potential lowered 5 of 50 cases by over 0.1 eV, by a median of 0.4 eV (19%) and up to 4.8, and the method says whether this case had those. No search annealed, so a lower form can still be missed, above all in a glass.", "notes": ["With a free spin HSE06 makes a false magnet of this electrode (0.26 μB on its average atom), so its values here have no spin."], "conventions": "A formation energy exchanges atoms with α-rhombohedral B. A solid element has its r²SCAN structure and no spin. Edges and peaks count from the Fermi level, and the near atoms' places from the defect, with z rising through the oxide from interface 1 to 2. The barrier runs from the Fermi level to the oxide's conduction edge. The bands' shift fades towards a far electrode because the two are shorted. The barrier's shift follows that of the bands back to the nearer interface, and a positive one raises the electrode's effective work function. A peak is one in the density of Kohn–Sham states on the oxide's atoms near the defect, between −5 and +2.8 eV, and isn't a charge transition level. An orbital of both spins that lay wholly on those atoms would count as two states.", "formation_energy_eV": {"HSE06": -1.35, "LAK": -0.7, "r²SCAN": -1.09, "PBEsol": -1.21}, "electron_barrier_of_the_clean_interface_eV": {"HSE06": 2.34, "LAK": 1.93, "r²SCAN": 1.87, "PBEsol": 1.6}, "shift_of_that_barrier_eV": {"HSE06": -0.18, "LAK": -0.16, "r²SCAN": -0.17, "PBEsol": -0.16}, "agreement_of_the_functionals": {"formation_energy": "the same sign in all, with a spread of 0.65 eV, or 60% of its mean size", "shift_of_the_barrier": "the same sign in all, with a spread of 0.02 eV, or 12% of its mean size"}, "relaxed_structure": {"r²SCAN": {"bonds_angstrom": {"B205": {"O155": 1.4, "Ru61": 2.05, "Ru64": 2.24, "Ru75": 2.31}}, "broken_bonds_angstrom": {"Hf146–O152": 2.9}, "largest_move_of_a_host_atom_angstrom": {"within 5 Å": 0.46, "beyond": 0.16}, "near_atoms_angstrom": {"B205": [0.0, 0.0, 0.0], "O155": [-0.24, -0.33, 1.34], "Ru61": [0.36, -1.22, -1.6], "Ru64": [-1.42, 0.73, -1.57], "Ru75": [1.13, 1.36, -1.49], "Hf167": [-1.98, 1.22, 1.16], "Hf108": [-0.02, -2.53, 1.12], "O114": [-2.98, -0.63, 0.26], "O132": [1.96, -2.51, 0.6], "Ru65": [-2.26, -1.85, -1.51], "Ru72": [2.97, -0.55, -1.57], "O86": [-0.93, 3.24, 0.84], "O196": [-1.08, 1.53, 2.95], "Ru47": [0.02, 0.31, -3.65], "O125": [2.38, 2.2, 1.73], "Ru63": [-0.74, 3.35, -1.45], "Hf93": [-0.21, -0.17, 3.82]}}}, "other_minima_without_the_electronic_search": {"r²SCAN": [{"eV_higher": 0.17, "bonded_to": "three Ru and one O"}, {"eV_higher": 0.36, "bonded_to": "three Ru and one O"}, {"eV_higher": 0.41, "bonded_to": "two O and two Ru"}, {"eV_higher": 0.74, "bonded_to": "three Ru and one O"}, {"eV_higher": 0.82, "bonded_to": "three Ru and one O"}, {"eV_higher": 0.92, "bonded_to": "two O and two Ru"}]}, "electrons": {"HSE06": {"oxide_edges_nearest_the_defect_in_the_clean_stack_eV": {"valence": -3.22, "conduction": 2.34}, "those_edges_as_the_layer_of_defects_shifts_them_eV": {"valence": -3.31, "conduction": 2.25}, "peaks_that_it_adds_in_that_gap": [{"eV": -0.7, "state": "filled", "states_on_the_near_atoms": 0.4, "mostly_on": ["B205", "Hf108", "O155"]}], "bader_electrons_gained_by_the_electrode": 0.31, "bader_charges": {"B205": 0.68, "O155": -1.59, "Ru61": -0.2, "Ru64": -0.17, "Ru75": -0.07}, "their_changes_from_the_clean_stack": {"O155": -0.21, "Ru61": -0.15, "Ru64": 0.06, "Ru75": 0.02}, "shift_of_the_oxide's_bands_eV_by_distance_from_that_interface": {"4 Å": -0.09, "7 Å": -0.12, "10 Å": -0.11, "13 Å": -0.07, "15 Å": -0.04}}, "LAK": {"oxide_edges_nearest_the_defect_in_the_clean_stack_eV": {"valence": -2.66, "conduction": 1.93}, "those_edges_as_the_layer_of_defects_shifts_them_eV": {"valence": -2.73, "conduction": 1.85}, "peaks_that_it_adds_in_that_gap": [{"eV": -0.59, "state": "filled", "states_on_the_near_atoms": 0.4, "mostly_on": ["B205", "Hf108", "O155"]}], "bader_electrons_gained_by_the_electrode": 0.26, "bader_charges": {"B205": 0.58, "O155": -1.59, "Ru61": -0.17, "Ru64": -0.15, "Ru75": -0.02}, "their_changes_from_the_clean_stack": {"O155": -0.21, "Ru61": -0.11, "Ru64": 0.09, "Ru75": 0.06}, "spin_on_the_near_atoms_muB": 0.13, "shift_of_the_oxide's_bands_eV_by_distance_from_that_interface": {"4 Å": -0.07, "7 Å": -0.1, "10 Å": -0.09, "13 Å": -0.06, "15 Å": -0.03}}, "r²SCAN": {"oxide_edges_nearest_the_defect_in_the_clean_stack_eV": {"valence": -2.58, "conduction": 1.87}, "those_edges_as_the_layer_of_defects_shifts_them_eV": {"valence": -2.66, "conduction": 1.79}, "peaks_that_it_adds_in_that_gap": [{"eV": -0.6, "state": "filled", "states_on_the_near_atoms": 0.4, "mostly_on": ["B205", "Hf108", "O155"]}], "bader_electrons_gained_by_the_electrode": 0.26, "bader_charges": {"B205": 0.63, "O155": -1.57, "Ru61": -0.18, "Ru64": -0.16, "Ru75": -0.05}, "their_changes_from_the_clean_stack": {"O155": -0.22, "Ru61": -0.12, "Ru64": 0.08, "Ru75": 0.03}, "spin_on_the_near_atoms_muB": 0.0, "shift_of_the_oxide's_bands_eV_by_distance_from_that_interface": {"4 Å": -0.08, "7 Å": -0.11, "10 Å": -0.1, "13 Å": -0.06, "15 Å": -0.03}}, "PBEsol": {"oxide_edges_nearest_the_defect_in_the_clean_stack_eV": {"valence": -2.29, "conduction": 1.6}, "those_edges_as_the_layer_of_defects_shifts_them_eV": {"valence": -2.37, "conduction": 1.52}, "peaks_that_it_adds_in_that_gap": [{"eV": -0.6, "state": "filled", "states_on_the_near_atoms": 0.5, "mostly_on": ["B205", "Hf108", "O155"]}], "bader_electrons_gained_by_the_electrode": 0.25, "bader_charges": {"B205": 0.64, "O155": -1.52, "Ru61": -0.18, "Ru64": -0.15, "Ru75": -0.06}, "their_changes_from_the_clean_stack": {"O155": -0.23, "Ru61": -0.13, "Ru64": 0.06, "Ru75": 0.02}, "spin_on_the_near_atoms_muB": 0.0, "shift_of_the_oxide's_bands_eV_by_distance_from_that_interface": {"4 Å": -0.08, "7 Å": -0.1, "10 Å": -0.09, "13 Å": -0.06, "15 Å": -0.03}}}, "run_times": ["survey of an interstitial's places with the learned potential PET-MAD (205 atoms): 122 s on 16 vCPUs (Intel Xeon).", "search of the defect's forms with the learned potential PET-MAD (205 atoms): 279 s on 16 vCPUs (AMD EPYC).", "relaxation with r²SCAN, 9 runs (204 to 205 atoms): 102 to 1,352 s each on 16 vCPUs (AMD EPYC, AMD EPYC 9755, AMD EPYC 9R45, Intel Xeon 6975P-C, Intel Xeon Platinum 8488C).", "single point with r²SCAN, 4 runs (204 to 205 atoms): 483 to 2,041 s each on 16 vCPUs (AMD EPYC, Intel Xeon 6975P-C).", "relaxations with a learned potential, and not DFT (205 atoms): 7 s on one shared H100.", "single point with HSE06, 2 runs (204 atoms): 66 to 1,235 s each on one H200.", "single point with HSE06 (205 atoms): 2,096 s on 32 vCPUs (AMD EPYC).", "single point with LAK, 2 runs (204 to 205 atoms): 3,849 to 6,884 s each on 16 vCPUs (AMD EPYC, AMD EPYC 9755).", "single point with PBEsol, 2 runs (204 to 205 atoms): 479 to 1,076 s each on 16 vCPUs (AMD EPYC, Intel Xeon 6975P-C)."]}